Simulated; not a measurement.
{"formula": "Ba3Bi2TeO9", "space_group": "P-3c1", "property": "band gap under pressure", "method": {"name": "r²SCAN, from cells of slightly less and more volume with the shape and atoms relaxed, at 0 K", "program": "dft", "known_error": "In our tests of r²SCAN on nine mostly stiff crystals without moments, the gap's dE/d ln V was on average 1.0 eV from the measured one and its dE/dP 7 meV per GPa, though a soft crystal's error per GPa can be many times that."}, "notes": ["The slopes leave out spin–orbit coupling, which can change them.", "The remaining notes are on the crystal's structure and ground state.", "With spin–orbit coupling a gap in r²SCAN is usually too narrow, so it needn't be nearer the real one than the gap without."], "caution": "Some of these results are doubtful; see the notes after them.", "values": {"gap_slope_with_pressure_meV_per_GPa": -23.7, "gap_slope_with_log_volume_eV": 2.44, "least_direct_gap_slope_with_log_volume_eV": 1.71, "hydrostatic_bulk_modulus_GPa": 103}, "structure": {"cell": {"a": 6.212, "c": 14.819}, "sites": [["Ba", "2a", 0, 0, 0.25], ["Ba", "4d", "1/3", "2/3", 0.081], ["Bi", "4d", "1/3", "2/3", 0.3324], ["Te", "2b", 0, 0, 0], ["O", "6f", 0.4459, 0, 0.25], ["O", "12g", 0.0759, 0.2857, 0.9248]], "relaxed_in": "r²SCAN", "starting_structure": "a measured one from the Crystallography Open Database"}, "ground_state": {"method": "r²SCAN", "program": "dft", "energy_above_hull_meV_per_atom": 0, "band_gap_eV": 2.61, "band_gap_with_spin_orbit_eV": 1.77, "magnetic_order": "none"}, "notes_on_the_results": {"notes": ["With 2% less and more volume (steps of 0.02 in ln V), and the shape and atoms relaxed, the pressure changes by +2.17 and −1.94 GPa, which is a bulk modulus of 103 GPa. Each 1% of volume changes a by 0.24% and c by 0.51%.", "The r²SCAN gap changes by −51 meV when squeezed and by +47 meV when stretched, so dE/d ln V is 2.44 eV and dE/dP is −23.7 meV per GPa.", "The least direct gap changes by −37 meV when squeezed and by +32 meV when stretched, so its dE/d ln V is 1.71 eV and its dE/dP is −16.6 meV per GPa.", "Its elastic constants didn't settle whether the structure is mechanically stable, and these results are for it with its symmetry kept.", "The remaining notes are on the crystal's structure and ground state.", "Without spin–orbit coupling, a wide gap in r²SCAN of an oxide of Bi is typically within about 10% of the measured edge of absorption."]}, "run_times": {"this_property": ["r²SCAN relaxation in a fixed cell, 5 runs (30 atoms, 72 k-points): from 17 s (3 steps) to 26 s (5 steps) on 16 vCPUs (AMD EPYC), summing to 1.8 min.", "r²SCAN single point with band energies, 3 runs (30 atoms, 36 k-points, bands at 22 k-points): 11 to 13 s each on 16 vCPUs (AMD EPYC), summing to 36 s.", "Together these used 38 vCPU-minutes."]}}